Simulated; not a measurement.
{"formula": "Ba2AgAu3Sb4", "space_group": "P-4m2", "property": "Mössbauer parameters", "of": {"nucleus": "121Sb"}, "method": {"name": "r²SCAN+rVV10", "program": "dft", "known_error": "In our tests its isomer shifts missed 16 measured ones by 0.5 mm/s on average, and its quadrupole couplings missed 83 measured ones of various elements, three of them Sb's, by 10% in the median."}, "notes": ["The parameters are for atoms at rest. Velocities are for the γ ray of 37.13 keV. The coupling is eQVzz, for the ground level's tabulated quadrupole moment Q of −543 mb (Stone, IAEA, INDC(NDS)-0833, 2021). A site's number counts its element's sites in the structure's order.", "The isomer shift is against InSb, from the density at the nucleus by a straight line that is fitted to the measured shifts of 16 sites. In our tests that line put InSb itself at +0.47 mm/s, and not at zero. How well it ranks similar crystals hasn't been tested.", "Spin–orbit coupling is left out, which can move the gradients at and beside Au and Sb. In our tests it moved some heavy elements' by next to nothing, and Bi's in Bi₂Se₃ by over half."], "values": {"sites": {"Sb1": {"isomer_shift_mm_per_s": -2.01, "quadrupole_coupling_mm_per_s": 10.46, "Vzz_1e21_V_per_m2": -23.9, "asymmetry": 0, "Vzz_axis": "along c"}, "Sb2": {"isomer_shift_mm_per_s": -2.02, "quadrupole_coupling_mm_per_s": 10.77, "Vzz_1e21_V_per_m2": -24.6, "asymmetry": 0, "Vzz_axis": "along c"}, "Sb3": {"isomer_shift_mm_per_s": 0.72, "quadrupole_coupling_mm_per_s": 4.68, "Vzz_1e21_V_per_m2": -10.7, "asymmetry": 0.18, "Vzz_axis": "at right angles to c"}}, "mean_isomer_shift_mm_per_s": -0.65}, "structure": {"cell": {"a": 4.862, "c": 11.194}, "sites": [["Ba", "2g", 0, 0.5, 0.243], ["Ag", "1a", 0, 0, 0], ["Au", "1b", 0.5, 0.5, 0], ["Au", "2g", 0, 0.5, 0.6291], ["Sb", "1c", 0.5, 0.5, 0.5], ["Sb", "1d", 0, 0, 0.5], ["Sb", "2g", 0, 0.5, 0.8702]], "relaxed_in": "r²SCAN+rVV10", "starting_structure": "a calculated one from the Alexandria database"}, "ground_state": {"method": "r²SCAN+rVV10", "program": "dft", "energy_above_hull_meV_per_atom": 4, "magnetic_order": "none"}, "notes_on_the_results": {"notes": ["By Löwdin's projections, Sb1's valence shell holds 1.76 s and 3.49 p electrons, of which the p orbital along the axis of Vzz holds 1.32 electrons, and the two across it 1.08 each on average; Sb2's valence shell holds 1.76 s and 3.49 p electrons, of which the p orbital along the axis of Vzz holds 1.33 electrons, and the two across it 1.08 each on average; Sb3's valence shell holds 1.63 s and 3.85 p electrons, of which the p orbital along the axis of Vzz holds 1.34 electrons, and the two across it 1.26 each on average. These counts move charge from anions to cations, so they compare only between sites with like neighbours, and to about 0.03 electron. In our tests such counts followed large changes of a gradient, but not always those of about 10%. In a few test crystals an s electron was worth about −19 mm/s of shift, and a p electron +1."]}, "run_times": {"this_property": ["r²SCAN+rVV10 single point with electric field gradients, 2 runs (10 atoms): 21 s (726 k-points) and 30 s (1,440 k-points) on 16 vCPUs (AMD EPYC).", "r²SCAN+rVV10 single point (10 atoms, 300 k-points): 61 s on 4 vCPUs (AMD EPYC).", "Together these used 18 vCPU-minutes."]}}